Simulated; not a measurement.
{"formula": "Cd2SnSiAs4", "space_group": "I-4", "property": "point defect", "of": {"defect": "Cd vacancy", "site": ["Cd", "2c", 0, 0.5, 0.25]}, "method": {"name": "DD-RSH-CAM supercell at one k-point, with the atoms held where r²SCAN+rVV10 left them after a search in PBEsol, and corrected for its size", "program": "VASP 6.6.1, with our DFT code for the band gap and the permittivities, our DFT code for the step to the valence-band top, our DFT code for the search for higher spins, and pydefect 0.10.1 for the correction", "known_error": "This sort of defect wasn't checked systematically, but donors' levels deeper than 0.1 eV were 0.4 eV from measured ones on average, and anion vacancies' 0.2 eV. Any check of this hybrid's levels against measurement, here or in the notes, used r²SCAN's step from the supercell's highest filled level to the valence-band top. None was repeated with the hybrid's own step, which is used here. That step is calculated in our DFT code, and is taken to be the same in VASP."}, "notes": ["Charges from +2 to −2 were calculated, in a supercell of 48 atoms whose images lie 11.1 Å apart. There, at one mean-value k-point, away from Γ, VASP relaxed 18 defect structures with PBEsol, and then, with r²SCAN+rVV10, the best at each charge that the defect held. A relaxation stops, often at its first step in the second functional, once it is predicted to gain under 4 meV more in the first or 8 meV in the second, and that gain is counted. One that runs out of steps may have up to 50 meV left. The size correction (after Kumagai and Oba) uses a static permittivity of 15.1 to 15.3 by axis. Of two sites it is on the one that is lowest at a charge of −2, by 0.04 eV in PBEsol. Its other charges were started only there, and on another site its levels may differ."], "caution": "Some of these results are doubtful; see the notes after them.", "structure": {"cell": {"a": 6, "c": 11.447}, "sites": [["Cd", "2a", 0, 0, 0], ["Cd", "2c", 0, 0.5, 0.25], ["Sn", "2b", 0, 0, 0.5], ["Si", "2d", 0, 0.5, 0.75], ["As", "8g", 0.2279, 0.2697, 0.6333]], "relaxed_in": "r²SCAN+rVV10", "starting_structure": "a calculated one, made by putting other elements into a structure from the Materials Project or the Crystallography Open Database and relaxing it with the learned potential PET-OMat"}, "values": {"host_band_gap_eV": 0.98, "stable_charges": [2, -2], "further_charges_may_be_stable": true, "transition_levels": [{"charges": "+2/-2", "above_valence_band_eV": null, "below_conduction_band_eV": null}]}, "ground_state": {"method": "r²SCAN+rVV10", "program": "our DFT code", "energy_above_hull_meV_per_atom": 2, "magnetic_order": "none"}, "notes_on_the_results": {"notes": ["VASP then ran DD-RSH-CAM on four of the defect's structures and on the perfect cell, with the atoms held. Those are the states that were stable in r²SCAN or might become so, and the hybrid hasn't tested any other charge. The valence-band top is the perfect cell's highest level, moved by DD-RSH-CAM's own step from its k-point to the true top, and the gap of 1.0 eV is DD-RSH-CAM's by our DFT code. These values leave out spin–orbit coupling, which narrows the ground state's gap by 0.07 eV. The step from the perfect cell's highest filled level to the valence-band top is 0.30 eV, by two DD-RSH-CAM runs in our DFT code on r²SCAN+rVV10's structures: the perfect supercell at its one k-point, and the crystal's own cell on a k-mesh. Having only one k-point shifts that level, usually downwards through the exact exchange, and counting the step from it cancels that error. DD-RSH-CAM's share of exact exchange falls from 100% at short range to 8% at long range, which is the inverse of the crystal's electronic permittivity, and is half way between at 0.4 Å.", "As the Fermi level rises through the gap, the defect's charge goes from +2 to −2.", "At a charge of −2, its 4 nearest As (at first 2.66 Å away) move about 0.3 Å inwards. At a charge of +2, one As atom nearby moves 2.6 Å, into the empty site, and then has 3 As at 2.50 to 2.60 Å.", "Where a closed shell's last filled and first empty orbitals lay close in energy and were at least partly localised, our DFT code relaxed it in r²SCAN+rVV10 both without spin and as a triplet. For the charge of 0, where they lay 0.41 eV apart, the triplet lies 0.10 eV higher than the closed shell. So the spin at 0 is unsure in r²SCAN+rVV10. Our DFT code then ran DD-RSH-CAM on both spins, each held at its own structure in r²SCAN+rVV10. In DD-RSH-CAM the triplet at 0 is 0.20 eV higher than the closed shell. No state with opposed spins and no net moment was sought.", "At a charge of 0 or above, the vacancy's holes can bond the anions around it in many ways. So further starting structures brought those anions together, or moved one towards the empty site. The most promising new structures, if any, were also relaxed in r²SCAN+rVV10, and count where it finds them clearly lower. A still lower one isn't ruled out. That near the valence-band top, and at so high a charge, (+2/−2) may not lie in the gap at all, given the error of the correction for the cell's size.", "At a charge of +2 it has in effect become As on Cd's site beside a vacancy of As. No barrier to that change was calculated, so a plain vacancy may persist, with other levels. Only the nearest neighbours are listed, so longer bonds may be left out.", "The study in r²SCAN has these doubts, which the hybrid hasn't tested. With the Fermi level at the valence-band top, Sn on Cd's site and a distant vacancy of Sn together cost 0.9 eV less, so there this vacancy may turn into such a pair.", "Separate calculations, on this crystal or similar ones, suggest that, at a charge of +2, the vacancy may have a lower structure than this search found. So the values that this is estimated to change most aren't given, and others may be off by some tenths of an eV. The other values and notes are for the structures that were found, which may persist behind a barrier that wasn't calculated.", "The remaining notes are on the crystal's structure and ground state.", "At its size, the gap in r²SCAN+rVV10 is typically 20 to 40% too narrow, by our tests, and can be under half the real one."]}, "run_times": {"this_property": ["Our DFT code, r²SCAN DFPT permittivity and Born charges with their ground state (8 atoms, 200 k-points, further k-points of its own for the field's response): 2.1 min on 16 vCPUs (AMD EPYC).", "Our DFT code, RPA@r²SCAN dielectric matrix at one q-point with its ground state (8 atoms, 4 k-points, 860 empty bands, 150 eV screening cutoff): 14 s on 16 vCPUs (AMD EPYC).", "Our DFT code, DD-RSH-CAM single point (8 atoms, 75 k-points): 59 s on 16 vCPUs (AMD EPYC).", "Our DFT code, DD-RSH-CAM's screened stand-in single point with band energies (8 atoms, 75 k-points, bands at 3 k-points): 92 s on 16 vCPUs (AMD EPYC).", "Our DFT code, r²SCAN single point, 2 runs (8 atoms): 10 s (4×4×4 k-mesh) and 17 s (200 k-points) on 4 vCPUs (AMD EPYC).", "Our DFT code, r²SCAN single point with band energies, 3 runs (8 atoms, 5×5×5 k-mesh): from 9 s (bands at 4 k-points) to 34 s (bands at 97 k-points) on 4 vCPUs (AMD EPYC), summing to 54 s.", "Our DFT code, HSE06 single point with band energies (8 atoms, 75 k-points, bands at 3 k-points): 76 s on 16 vCPUs (AMD EPYC).", "Our DFT code, r²SCAN DFPT Γ-point phonons, permittivity and Born charges with their ground state (8 atoms, 200 k-points, further k-points of its own for the field's response): 2.5 min on 16 vCPUs (AMD EPYC).", "pydefect, finite-size charge corrections, 17 runs: 2 to 3 s each on 4 vCPUs, summing to 39 s.", "Our DFT code, r²SCAN+rVV10 relaxation of a supercell's atoms, to compare its spins, 2 runs (47 atoms, 1 k-point): 87 s (4 steps) and 3.7 min (spin-polarised, 5 steps) on 4 vCPUs (Intel Xeon).", "Our DFT code, DD-RSH-CAM single point of a supercell, to compare its spins, 2 runs (47 atoms, 1 k-point): 95 s and 2.8 min (spin-polarised) on 4 vCPUs (Intel Xeon).", "Our DFT code, DD-RSH-CAM single point of the perfect supercell for the step to the valence-band top (48 atoms, 1 k-point): 28 s on 16 vCPUs (Intel Xeon).", "Our DFT code, DD-RSH-CAM single point with band edges for the step to the valence-band top (8 atoms, 125 k-points): 32 s on 16 vCPUs (Intel Xeon).", "Its runs, timed or not, include those on the perfect crystal, and the semilocal search for the defect's structures."]}}